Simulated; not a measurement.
{"formula": "CuGeIrS4", "space_group": "Imma", "property": "Mössbauer parameters", "of": {"nucleus": "193Ir"}, "method": {"name": "r²SCAN", "program": "dft", "known_error": "These runs use's own PAW data, which differ from the ground state's."}, "notes": ["Spin–orbit coupling is left out, which can move the gradients at and beside Ir. In our tests it moved some heavy elements' by next to nothing, and Bi's in Bi₂Se₃ by over half.", "Where the asymmetry is near 1, the signs and Vzz's axis say little.", "The remaining notes are on the crystal's structure and ground state.", "r²SCAN puts Cu's and Ag's filled d levels too high, so such a compound's gap is typically 0.6 to 1.1 eV too narrow, and can close."], "structure": {"cell": {"a": 6.984, "b": 7.114, "c": 9.802}, "sites": [["Cu", "4e", 0, 0.25, 0.6214], ["Ge", "4c", 0.25, 0.25, 0.25], ["Ir", "4a", 0, 0, 0], ["S", "8h", 0, 0.0109, 0.2407], ["S", "8i", 0.2246, 0.25, 0.0076]], "relaxed_in": "r²SCAN", "starting_structure": "a guess, made by putting other elements into another crystal's structure, and relaxing or resizing it with learned potentials"}, "values": {"sites": {"Ir": {"isomer_shift_mm_per_s": -0.67, "quadrupole_splitting_mm_per_s": -1.43, "Vzz_1e21_V_per_m2": -8.37, "asymmetry": 0.84, "Vzz_axis": "at 71° to its shortest bond (to S)"}}}, "ground_state": {"method": "r²SCAN", "program": "dft", "energy_above_hull_meV_per_atom": 0, "magnetic_order": "none"}, "notes_on_the_results": {"notes": ["The parameters are for atoms at rest. Velocities are for the γ ray of 73 keV. The splitting has the sign of eQVzz, for the ground level's tabulated quadrupole moment Q of +751 mb (Stone, IAEA, INDC(NDS)-0833, 2021).", "By Löwdin's projections in the DFT code, Ir's d orbitals hold 7.83 electrons, and dxy + dx²−y² − (dxz + dyz)/2 − dz² is −0.01, with z along the axis of Vzz. These counts move charge from anions to cations, so they compare only between sites with like neighbours, and to about 0.03 electron. A positive imbalance makes Vzz more positive, but uneven p orbitals, which aren't counted, often outweigh it.", "The isomer shift is against Ir metal, from the density at the nucleus by a straight line that is fitted to the measured shifts of 7 sites. So few sites make the known error itself unsure, and five of them are complex ions, which we calculated in salts of our own choice."]}, "run_times": {"this_property": ["r²SCAN single point with electric field gradients (14 atoms, 180 k-points): 37 s on 4 vCPUs (Intel Xeon).", "r²SCAN single point (14 atoms, 180 k-points): 26 s on 4 vCPUs (AMD EPYC).", "Together these used 4.2 vCPU-minutes."]}}